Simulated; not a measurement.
{"formula": "C16H13ClN2S", "space_group": "P-1", "property": "effective masses", "method": {"name": "r²SCAN+rVV10 without spin–orbit coupling or phonons, as the bare bands' conductivity masses, averaged over each edge's carriers at 300 K", "program": "The DFT code and BoltzTraP2 26.3.1"}, "notes": ["A carrier's mass is the harmonic mean over directions.", "The distance to the next band is the least at one k-point, among the states within 0.1 eV of the edge.", "A density-of-states mass gives the effective density of states at 300 K, and can lie under the conductivity mass where a band isn't parabolic.", "Values are capped at 50 mₑ. A heavier mass is only rough, and the interpolation's noise can make it far too light.", "Coordinates of k are in the reciprocal axes of the conventional cell."], "caution": "Some of these results are doubtful; see the notes after them.", "structure": {"cell": {"a": 8.062, "b": 8.636, "c": 10.164, "alpha": 85.66, "beta": 83.37, "gamma": 71.85}, "sites": [["C", "2i", 0.0183, 0.1872, 0.3899], ["C", "2i", 0.0277, 0.6464, 0.6497], ["C", "2i", 0.0649, 0.3979, 0.2353], ["C", "2i", 0.1496, 0.0721, 0.3188], ["C", "2i", 0.1653, 0.5259, 0.5753], ["C", "2i", 0.1956, 0.283, 0.1624], ["C", "2i", 0.1829, 0.847, 0.9341], ["C", "2i", 0.238, 0.1201, 0.2047], ["C", "2i", 0.2722, 0.9756, 0.8861], ["C", "2i", 0.3003, 0.6747, 0.9019], ["C", "2i", 0.3139, 0.9776, 0.7353], ["C", "2i", 0.3812, 0.446, 0.4042], ["C", "2i", 0.4057, 0.6705, 0.7705], ["C", "2i", 0.41, 0.8078, 0.6952], ["C", "2i", 0.4697, 0.6294, 0.2306], ["C", "2i", 0.478, 0.4737, 0.2871], ["H", "2i", 0.0537, 0.8464, 0.5216], ["H", "2i", 0.0608, 0.8735, 0.8878], ["H", "2i", 0.1482, 0.8531, 0.0412], ["H", "2i", 0.1857, 0.944, 0.3501], ["H", "2i", 0.19, 0.0964, 0.9164], ["H", "2i", 0.1906, 0.399, 0.6121], ["H", "2i", 0.1921, 0.0255, 0.6867], ["H", "2i", 0.2219, 0.591, 0.9049], ["H", "2i", 0.2635, 0.321, 0.0735], ["H", "2i", 0.3401, 0.0289, 0.1496], ["H", "2i", 0.3947, 0.9496, 0.9324], ["H", "2i", 0.3911, 0.6278, 0.9782], ["H", "2i", 0.3928, 0.0589, 0.7046], ["N", "2i", 0.2547, 0.5639, 0.4712], ["N", "2i", 0.4773, 0.7514, 0.1782], ["S", "2i", 0.4463, 0.237, 0.446], ["Cl", "2i", 0.0162, 0.6007, 0.1784]], "relaxed_in": "r²SCAN+rVV10", "starting_structure": "a measured one from the Crystallography Open Database"}, "values": {"electron_mass_mₑ": 16, "electron_masses_by_direction_mₑ": {"at 4° from [1−10]": 6.8, "at 2° from [110]": 32, "at 2° from the normal to the ab plane": "over 50"}, "electron_density_of_states_mass_mₑ": 12, "effective_density_of_conduction_states_at_300_K_per_cm3": 1e+21, "conduction_bottom_at": "Γ", "distance_to_the_next_conduction_band_eV": 0.09, "hole_mass_mₑ": 7.5, "hole_masses_by_direction_mₑ": {"at 19° from the normal to the ac plane": 4.9, "at 17° from a": 6.4, "at 19° from c": 24}, "hole_density_of_states_mass_mₑ": 5.5, "effective_density_of_valence_states_at_300_K_per_cm3": 3.2e+20, "valence_top_at": "zone-boundary point k = (0.5, 0.5, 0)", "distance_to_the_next_valence_band_eV": 0.24}, "ground_state": {"method": "r²SCAN+rVV10", "program": "dft", "energy_above_hull_meV_per_atom": 253, "magnetic_order": "none"}, "notes_on_the_results": {"notes": ["The conduction band comes within 0.02 eV of its bottom at the zone-boundary point k = (0.5, 0.5, 0) too.", "Electrons, whose edge lies at Γ: 6.81 mₑ at 4° from [1−10], 32.1 at 2° from [110] and 230 at 2° from the normal to the ab plane, with a harmonic mean of 16.5. Their band comes within 0.02 eV of that edge at the zone-boundary point k = (0.5, 0.5, 0), where the gap counts as direct. Their density-of-states mass, with all bands and valleys, is 11.9 mₑ. At the edge's own wavevector, the next band lies 0.25 eV higher. Among the states within 0.1 eV of the edge, that vertical distance falls to about 0.09 eV.", "HSE06 puts a band edge in another valley, so the masses may differ from these.", "The remaining notes are on the crystal's structure and ground state.", "Its volume ends 8% smaller than in the measured structure from which it began. The calculation leaves out thermal and zero-point expansion.", "In our tests on crystals of molecules, so narrow a gap in r²SCAN+rVV10 was typically 25 to 40% narrower than HSE06's, which may itself be too narrow."], "on_the_method": {"known_error": "We have no test on crystals of molecules or on bands as narrow as its electrons' and holes', whose masses depend strongly on the functional, and whose real carriers often hop as small polarons."}}, "run_times": {"this_property": ["r²SCAN+rVV10 single point with band energies, 5 runs (66 atoms, 18 k-points): from 11 s (bands at 1 k-point) to 1.8 min (bands at 320 k-points) on 16 vCPUs (Intel Xeon), summing to 5.7 min.", "BoltzTraP2, band interpolation and Boltzmann transport (66 atoms, 4 bands, 296 irreducible k-points): 3 s on 4 vCPUs (AMD EPYC).", "Together these used 91 vCPU-minutes."]}}